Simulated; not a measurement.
{"formula": "ZrMn3", "space_group": "R-3m", "property": "orbital make-up of the electronic states", "method": {"name": "r²SCAN, with Löwdin's projections of the states", "program": "our DFT code", "known_error": "In our tests on 61 crystals, our DFT code and VASP agreed within 0.05 eV on a centre and 1 point on a share nine times in ten, but another choice of orbitals often changes a share by 10 to 60% of itself, and typically moves a centre by 0.1 eV, or by 0.3 for an early metal's d and 0.7 for a metal's p."}, "notes": ["Our DFT code projects the states on free atoms' orbitals, made orthogonal by Löwdin's method, and our own script averages over energy, so counts and shares are approximate.", "A shell's centre is the mean energy of the middle 80% of its filled states, over all its element's atoms, and its marks are the means around their 10% and 90% points. Its count includes its share of the bonds, so a formally empty shell has one too.", "Energies are from the Fermi level, and states are counted down to −12 eV, or −17 for Zr 4d. A shell may have gaps between its marks, so its centre is a mean and needn't be a level. Weight in a distant band can pull a mark far out, and the centre too.", "Densities of states are of both spins, and are converged to about 5%, except beside narrow peaks and in dips. Those at the Fermi level are averaged over about 0.1 eV, so beside a steep edge they take in its tail.", "The rest of the states lies in shells that aren't named, such as most elements' outer s, or in no orbital, as between the atoms. Most metals' empty p shells aren't projected on, so their neighbours' counts and shares take in part of that weight.", "The remaining notes are on the crystal's structure and ground state.", "r²SCAN can give a metal moments that are too large, or that the real one lacks, and can choose the wrong order.", "r²SCAN's large moments on Mn made several metals' volumes over 5% too large in our tests."], "caution": "The crystal's structure or ground state is in some doubt; see the notes after the results.", "values": {"filled_shells": {"Zr 4d": {"electrons_per_atom": 3.2, "centre_eV": -1.69, "lower_mark_eV": -4.1, "upper_mark_eV": -0.3}, "Mn 3d": {"electrons_per_atom": 5.6, "centre_eV": -2.94, "lower_mark_eV": -4.1, "upper_mark_eV": -0.9}}, "states_at_the_fermi_level_per_eV_per_atom": 0.66, "mean_states_per_eV_per_atom_in_ranges_from_the_fermi_level": {"−1.5 to 0 eV": 0.95, "−0.3 to 0 eV": 0.8, "0 to 0.3 eV": 0.63, "0 to 1.5 eV": 1.15}, "shares_at_the_fermi_level_percent": {"Mn 3d": 54, "Zr 4d": 28, "the rest": 18}, "states_at_the_fermi_level_per_eV_per_atom_of_its_element": {"Zr 4d": 0.72, "Mn 3d": 0.48}}, "structure": {"cell": {"a": 5.199, "c": 24.655}, "sites": [["Zr", "3a", 0, 0, 0], ["Zr", "6c", 0, 0, 0.1393], ["Mn", "3b", 0, 0, 0.5], ["Mn", "6c", 0, 0, 0.3364], ["Mn", "18h", 0.1623, 0.8377, 0.249]], "relaxed_in": "r²SCAN", "starting_structure": "a calculated one from the Alexandria database"}, "ground_state": {"method": "r²SCAN", "program": "our DFT code", "energy_above_hull_meV_per_atom": 49, "magnetic_order": "antiferromagnetic"}, "notes_on_the_results": {"notes": ["Within 1.5 eV of the Fermi level the density of states, per eV and atom and averaged over about 0.1 eV, is highest (1.51) at +0.80 eV. Within 1.5 eV of the Fermi level it is lowest (0.60) at +0.15 eV.", "The remaining notes are on the crystal's structure and ground state.", "In its magnetic order, a distortion strains the crystal by up to 1.2% and shifts atoms by up to 0.09 Å, which is averaged out in the structure that is given."]}, "run_times": {"this_property": ["Our DFT code, r²SCAN single point with density of states (24 atoms, 196 k-points, 1,352-point k-mesh for the density of states, spin-polarised): 4.5 min on 16 vCPUs (AMD EPYC)."]}}